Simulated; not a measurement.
{"formula": "CaMn2SnO6", "space_group": "R3", "property": "surface energy and band edges", "of": {"face": "(1 0 -1 4)", "terminations": ["O, with 2 O at 0.51 Å beneath it as cut", "O, with 2 O at 0.84 Å beneath it as cut"]}, "method": {"name": "r²SCAN+U (U = 1.7 eV on Mn) on a slab", "program": "dft"}, "notes": ["The cut breaks 9.8 Mn–O (2.00 to 2.25 Å), 7.3 Ca–O (2.28 to 2.44 Å) and 2.4 Sn–O (2.11 Å) bonds per nm², for the two new faces together.", "The slab's two sides differ, so its energy and stress are their means, and any pair of numbers is in the order of the terminations.", "With a U, the d or f electrons at a face may have several states, and no other was sought.", "The slab is bare and stoichiometric. A learned potential (PET-OMat) chose its cut.", "The values leave out spin–orbit coupling.", "The remaining notes are on the crystal's structure and ground state.", "In our tests on oxides, the gap in r²SCAN with a U missed measured ones by 0.5 eV on average, and was about as often too wide as too narrow.", "r²SCAN+U can choose the wrong magnetic order, or give one to a crystal that really has none."], "caution": "Some of these results are doubtful; see the notes after them.", "structure": {"cell": {"a": 5.279, "c": 14.462}, "sites": [["Ca", "3a", 0, 0, 0], ["Mn", "3a", 0, 0, 0.213], ["Mn", "3a", 0, 0, 0.7265], ["Sn", "3a", 0, 0, 0.5197], ["O", "9b", 0.0372, 0.365, 0.7952], ["O", "9b", 0.0766, 0.7392, 0.2825]], "relaxed_in": "r²SCAN+U (U = 1.7 eV on Mn)", "starting_structure": "a calculated one from the Alexandria database", "slab": {"atoms": 60, "thickness_A": 17.0, "surface_cell": {"a": 5.28, "b": 7.77, "gamma": 90.0}}}, "values": {"mean_surface_energy_J_per_m2": null, "ionisation_energy_eV": null, "electron_affinity_eV": null}, "ground_state": {"method": "r²SCAN+U", "program": "dft", "energy_above_hull_meV_per_atom": 58, "magnetic_order": "ferromagnetic"}, "notes_on_the_results": {"notes": ["As cut, the slab has an electric field inside, from a polar cut or from charge that passes between its sides, and it wasn't relaxed. Another termination of this face needn't have one. Such a field tilts a slab's levels, and makes its energy depend on its thickness. So its figures are unreliable, and none is given as a value."], "on_the_method": {"known_error": "None applies, since it gives no value."}}, "run_times": {"this_property": ["The learned potential PET-OMat, first guess at the structure, which DFT may not use (10 atoms): 11 s on 4 vCPUs (AMD EPYC).", "The learned potential PET-OMat, screening and relaxations of candidate slabs, 6 runs (at most 96 atoms): from 47 s (1 face) to 4.3 min (13 faces) on 16 vCPUs (AMD EPYC), summing to 11 min.", "r²SCAN+U single point, 25 runs (spin-polarised): from 30 s (10 atoms, 260 k-points) to 22 min (90 atoms, 55 k-points, cell with vacuum) on 16 vCPUs, summing to 2.1 h.", "r²SCAN+U single point, 5 runs (10 atoms, spin-polarised): from 39 s (252 k-points) to 57 s (324 k-points) on 4 vCPUs (AMD EPYC), summing to 4.0 min.", "r²SCAN+U relaxation in a fixed cell, 5 runs (spin-polarised, cell with vacuum): from 2.0 min (40 atoms, 12 k-points, 9 steps) to 32 min (90 atoms, 20 k-points, 23 steps) on 16 vCPUs (Intel Xeon), summing to 47 min.", "r²SCAN+U single point with band energies, 2 runs (spin-polarised, cell with vacuum): 4.4 min (60 atoms, 20 k-points, bands at 29 k-points) and 18 min (90 atoms, 42 k-points, bands at 17 k-points) on 16 vCPUs (Intel Xeon).", "r²SCAN+U single point with band energies, 2 runs (10 atoms, bands at 1 k-point, spin-polarised): 6 s (4×4×4 k-mesh) and 12 s (196 k-points) on 4 vCPUs (AMD EPYC).", "HSE06 single point with band energies (10 atoms, 4×4×4 k-mesh, bands at 2 k-points, spin-polarised): 37 s on 16 vCPUs (Intel Xeon).", "HSE06 single point, 2 runs (9 k-points, spin-polarised, cell with vacuum): 3.9 min (40 atoms) and 16 min (60 atoms) on 16 vCPUs (Intel Xeon).", "Together these used 60 vCPU-hours.", "These runs were for 6 cuts of its faces together."]}}